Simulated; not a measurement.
{"formula": "WNi4Ru", "space_group": "Cmmm", "property": "electric field gradients and quadrupole couplings", "method": {"name": "r²SCAN", "program": "our DFT code", "known_error": "In our tests on 74 crystals, 83 quadrupole couplings of various elements lay typically 10% from the measured ones, and within 25% four times in five, though small ones can be far off."}, "notes": ["The gradients are for atoms at rest. Vzz is the tensor's principal value of largest size. A coupling is the size of eQVzz/h, for the isotope's tabulated quadrupole moment Q (Stone, IAEA, INDC(NDS)-0833, 2021). A site's number counts its element's sites in the structure's order.", "Spin–orbit coupling is left out, which can move the gradients at and beside W. In our tests it moved some heavy elements' by next to nothing, and Bi's in Bi₂Se₃ by over half.", "We haven't compared a gradient at W with measurement, so the known error doesn't cover it."], "caution": "Some of these results are doubtful; see the notes after them.", "structure": {"cell": {"a": 3.67, "b": 10.516, "c": 3.675}, "sites": [["W", "2a", 0, 0, 0], ["Ni", "4i", 0, 0.3308, 0], ["Ni", "4j", 0, 0.1711, 0.5], ["Ru", "2c", 0.5, 0, 0.5]], "relaxed_in": "r²SCAN", "starting_structure": "a calculated one from the Alexandria database"}, "values": {"sites": {"W": {"Vzz_1e21_V_per_m2": 2.24, "asymmetry": 0.66}, "Ni1": {"Vzz_1e21_V_per_m2": -0.8, "asymmetry": 0.52, "Vzz_axis": "along c", "isotope": "61Ni", "quadrupole_coupling_size_MHz": 3.13, "highest_NQR_line_MHz": 1.63}, "Ni2": {"Vzz_1e21_V_per_m2": -1.29, "asymmetry": 0.87, "Vzz_axis": "along a", "isotope": "61Ni", "quadrupole_coupling_size_MHz": 5.07, "highest_NQR_line_MHz": 2.84}, "Ru": {"Vzz_1e21_V_per_m2": -2.22, "asymmetry": 0.05, "isotope": "101Ru", "quadrupole_coupling_size_MHz": 24.7, "highest_NQR_line_MHz": 7.42}}}, "ground_state": {"method": "r²SCAN", "program": "our DFT code", "energy_above_hull_meV_per_atom": 63, "magnetic_order": "none"}, "notes_on_the_results": {"notes": ["By Löwdin's projections, Ni1's d orbitals hold 8.82 electrons, and dxy + dx²−y² − (dxz + dyz)/2 − dz² is −0.01, with z along the axis of Vzz; Ni2's d orbitals hold 8.82 electrons, and dxy + dx²−y² − (dxz + dyz)/2 − dz² is −0.03, with z along the axis of Vzz. These counts move charge from anions to cations, so they compare only between sites with like neighbours, and to about 0.03 electron. A positive imbalance makes Vzz more positive, but uneven p orbitals, which aren't counted, often outweigh it.", "The gradient at Ni1 and Ni2 is less sure than the known error says. In our repeats of gradients over 0.3 × 10²¹ V/m² that passed our other checks, our DFT code's and VASP's sizes differed by over a quarter at 17 of 48 sites of Ni and 12 of 44 of Ir, against 4% of all others.", "At W and Ru, a coarser mesh of k-points may change the gradient by up to a quarter, or by 0.04 × 10²¹ V/m² where it is small.", "Where the asymmetry is near 1, Vzz's sign and axis say little."]}, "run_times": {"this_property": ["Our DFT code, r²SCAN single point with electric field gradients (6 atoms, 5,760 k-points): 25 s on 16 vCPUs (AMD EPYC).", "Our DFT code, r²SCAN single point with electric field gradients (6 atoms, 2,700 k-points): 50 s on 4 vCPUs (AMD EPYC).", "Our DFT code, r²SCAN single point (6 atoms, 1,200 k-points): 32 s on 4 vCPUs (AMD EPYC).", "Together these used 12 vCPU-minutes."]}}